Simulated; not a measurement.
{"formula": "Hg2Cl5", "space_group": "C2/c", "property": "orbital make-up of the electronic states", "method": {"name": "r²SCAN+rVV10, with Löwdin's projections of the states", "program": "our DFT code", "known_error": "In our tests on 61 crystals, our DFT code and VASP agreed within 0.05 eV on a centre and 1 point on a share nine times in ten, but another choice of orbitals often changes a share by 10 to 60% of itself, and typically moves a centre by 0.1 eV, or by 0.3 for an early metal's d and 0.7 for a metal's p."}, "notes": ["Our DFT code projects the states on free atoms' orbitals, made orthogonal by Löwdin's method, and our own script averages over energy, so counts and shares are approximate.", "A shell's centre is the mean energy of the middle 80% of its filled states, over all its element's atoms, and its marks are the means around their 10% and 90% points. Its count includes its share of the bonds, so a formally empty shell has one too.", "Energies are from the Fermi level, and states are counted down to −17 eV. A shell may have gaps between its marks, so its centre is a mean and needn't be a level. Weight in a distant band can pull a mark far out, and the centre too.", "Densities of states are of both spins, and are converged to about 5%, except beside narrow peaks and in dips. Those at the Fermi level are averaged over about 0.1 eV, so beside a steep edge they take in its tail.", "The rest of the states lies in shells that aren't named, such as most elements' outer s, or in no orbital, as between the atoms. Most metals' empty p shells aren't projected on, so their neighbours' counts and shares take in part of that weight.", "These states are calculated without spin–orbit coupling, which would split Hg 5d."], "caution": "The crystal's structure or ground state is in some doubt; see the notes after the results.", "values": {"filled_shells": {"Hg 5d": {"electrons_per_atom": 9.9, "centre_eV": -5.36, "lower_mark_eV": -6.1, "upper_mark_eV": -4.0}, "Cl 3p": {"electrons_per_atom": 5.4, "centre_eV": -1.79, "lower_mark_eV": -4.9, "upper_mark_eV": -0.4}}, "states_at_the_fermi_level_per_eV_per_atom": 0.11, "mean_states_per_eV_per_atom_in_ranges_from_the_fermi_level": {"−1.5 to 0 eV": 1.31, "−0.3 to 0 eV": 0.94, "0 to 0.3 eV": 0.0, "0 to 1.5 eV": 0.023}, "shares_at_the_fermi_level_percent": {"Cl 3p": 90, "Hg 5d": 7, "the rest": 3}, "states_at_the_fermi_level_per_eV_per_atom_of_its_element": {"Hg 5d": 0.027, "Cl 3p": 0.14}}, "structure": {"cell": {"a": 16.458, "b": 11.227, "c": 4.284, "beta": 86.26}, "sites": [["Hg", "8f", 0.142, 0.2396, 0.3408], ["Cl", "4e", 0, 0.4723, 0.25], ["Cl", "8f", 0.0858, 0.1226, 0.9679], ["Cl", "8f", 0.1953, 0.3791, 0.6771]], "relaxed_in": "r²SCAN+rVV10", "starting_structure": "a calculated one from the Alexandria database"}, "ground_state": {"method": "r²SCAN+rVV10", "program": "our DFT code", "energy_above_hull_meV_per_atom": 69, "magnetic_order": "none"}, "notes_on_the_results": {"notes": ["Within 1.5 eV of the Fermi level the density of states, per eV and atom and averaged over about 0.1 eV, is highest (1.74) at −0.65 eV. It stays above half of that from −1.33 to −0.12 eV. Unaveraged, it is under 0.002, as in a gap or a very light band, from about −0.08 to +0.37 eV.", "The remaining notes are on the crystal's structure and ground state.", "The ground state's bands, in r²SCAN+rVV10, touch or overlap only slightly, and that functional can close a real gap.", "Spin–orbit coupling takes the ground state's density of states at the Fermi level from 0.11 to 0.08 per eV per atom."]}, "run_times": {"this_property": ["Our DFT code, r²SCAN+rVV10 single point with density of states (14 atoms, 128 k-points, 735-point k-mesh for the density of states): 25 s on 16 vCPUs (AMD EPYC)."]}}